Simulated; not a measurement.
{"formula": "EuCoOSe", "space_group": "P6_3mc", "property": "optical response and colour of a metal", "method": {"name": "r²SCAN", "program": "dft", "known_error": "In our tests on 21 metals, its reflectance near 633 nm missed the measured one by 4 percentage points in the median, but by 19 to 28 in copper, TiN and AuAl₂, and in an earlier test by 38 in VN."}, "notes": ["The spectrum is that of independent particles, without local fields or spin–orbit coupling. The free electrons' damping isn't calculated, but taken as 0.1 eV. The transitions between bands are smeared by 0.1 eV, and their lifetimes, which would smooth peaks and dips, are left out.", "A reflectance is a flat surface's at normal incidence, and the colour is that of its mirror reflection in daylight. They and ε are means over polarisations. The film is free-standing and has that mean ε, and the sunlight is AM1.5G. The sphere is far smaller than the wavelength, and a value for a range is a mean over photon energy. The dip is the lowest clear local minimum from 390 to 750 nm, and its place is only rough.", "These are the figures of the magnetic order that is given, and can change much with that order. The plasma energy and colour can be far off if the moments are false. r²SCAN misplaces the f levels of Eu, so the transitions from or to them are unreliable.", "The lowest plasmon is taken as the first energy at which ε₁ rises through zero with an ε₂ under 2, or under 5 if that zero is sharp. The strongest peak of energy loss can lie far higher. Over 8 eV ε₁ often grazes zero, so the plasmon can be many eV wide, and another zero could have counted. Its energy hasn't been tested against measurement.", "The remaining notes are on the crystal's structure and ground state.", "r²SCAN can make the volume of a compound of divalent Eu 5% too small.", "r²SCAN can give a metal moments that are too large, or that the real one lacks, and can choose the wrong order."], "caution": "The crystal's structure or ground state is in some doubt; see the notes after the results.", "structure": {"cell": {"a": 3.963, "c": 11.01}, "sites": [["Eu", "2b", "1/3", "2/3", 0], ["Co", "2a", 0, 0, 0.2252], ["O", "2a", 0, 0, 0.0553], ["Se", "2b", "1/3", "2/3", 0.3013]], "relaxed_in": "r²SCAN", "starting_structure": "a calculated one from the Open Quantum Materials Database"}, "values": {"unscreened_plasma_energy_of_free_electrons_eV": 0.52, "polarisation_of_plasmon_and_onset": "along c", "lowest_plasmon_eV": 13.56, "interband_onset_eV": null, "reflectance_percent": {"450 nm": 17, "550 nm": 15, "633 nm": 14, "650 nm": 15}, "permittivity_at_633_nm": {"ε1": 3.7, "ε2": 2.4}, "dip_in_reflectance": {"wavelength_nm": 580, "reflectance_percent": 13}, "interband_ε2": {"0.5 eV": 18, "0.75 eV": 12, "1 eV": 7.4, "1.25 eV": 4.1, "1.5 eV": 3.4, "2 eV": 2.3, "3 eV": 1.8, "5 eV": 6.5}, "colour_CIELAB": {"L*": 45, "a*": -1, "b*": -6, "C*": 6}, "sunlight_absorbed_by_an_opaque_piece_percent": 78, "daylight_through_a_10_nm_film_percent": 80, "width_of_hyperbolic_range_eV": 0.0, "absorption_of_a_small_sphere_in_water_um2_per_um3": {"400 to 700 nm": 6.9, "700 to 1350 nm": 11}, "mean_interband_ε2_from_800_to_2500_nm": 8.3}, "ground_state": {"method": "r²SCAN", "program": "dft", "energy_above_hull_meV_per_atom": 0, "magnetic_order": "ferrimagnetic"}, "notes_on_the_results": {"notes": ["The free electrons' plasma energy is 0.52 eV (0.5 across c and 0.6 along c). The plasmon is given for light polarised along c, where the crystal conducts best. That polarisation's ε₁ first rises through zero at 0.81 eV, but with an ε₂ of 11 that is too damped to count as a plasmon. The lowest zero that is sharp, or has little loss, is the plasmon at 13.56 eV.", "Up to 8 eV, the mean ε₂ of the transitions between bands has a local peak of 7.5 at 5.1 eV. For light polarised along c, the ε₂ of the transitions between bands is already over 1 at 0.3 eV, the lowest energy that is looked at, so no onset is given. But it falls under 1 higher up. Counting only energies below 5 eV, it stays there longest from 2.18 eV, and that stretch ends at 3.27 eV. A clear window, in which it stays under 1 just above the plasmon, is looked for only where the plasmon lies under 5 eV.", "At 633 nm, depending on the polarisation, it reflects 17% across c and 9% along c, a contrast of 8 points.", "Between 0.5 and 5 eV, a small sphere of it in water absorbs with its most prominent peak at 1.18 eV, where its cross-section for each volume is 12 μm² per μm³ and ε is −0.17 + 5.5i for the polarisation that absorbs most. By 5 eV that cross-section has risen further, to 24. The sphere's plasmon needs ε₁ near −3.5 and a small ε₂.", "From 1.00 eV to 1.19 eV, ε₁ is negative for one polarisation and positive for another, and that is the widest of several such stretches. But to count as hyperbolic it has to be larger in size than ε₂ in both, and no such range is 0.05 eV wide. Within that stretch it comes nearest at 1.08 eV, where ε is 2.0 + 5.4i across c and −0.75 + 7.5i along c.", "The remaining notes are on the crystal's structure and ground state.", "r²SCAN puts europium's filled 4f states too high, which often closes a gap, and then makes its magnetic order unreliable. In that functional the crystal's electrons nearly fill whole bands, so the real one may well be a semiconductor."]}, "run_times": {"this_property": ["r²SCAN single point with independent-particle optics (8 atoms, 735 k-points, 139 bands, k·p interpolation between the k-points, spin-polarised): 5.4 min on 4 vCPUs (Intel Xeon)."]}}